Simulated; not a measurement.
{"formula": "AgBSe2", "space_group": "Pna2_1", "property": "spin–orbit splittings at the band edges", "method": {"name": "r²SCAN with spin–orbit coupling", "program": "dft", "known_error": "In our tests on 11 semiconductors with no atom heavier than tellurium, r²SCAN's split-off energies were typically 5% under the measured ones (in Carrier and Wei, arXiv:cond-mat/0403409), while its gaps are usually too narrow, and its spin splittings have had only one test against measurement (Sakano et al., arXiv:1205.3005)."}, "notes": ["The bands, and so the gap, were made self-consistent with spin–orbit coupling, with no atom moved.", "Coordinates of k are in the reciprocal axes of the conventional cell.", "The remaining notes are on the crystal's structure and ground state.", "r²SCAN puts Cu's and Ag's filled d levels too high, so such a compound's gap is typically 0.6 to 1.1 eV too narrow, and can close."], "caution": "The crystal's structure or ground state is in some doubt; see the notes after the results.", "structure": {"cell": {"a": 6.213, "b": 8.016, "c": 6.216}, "sites": [["Ag", "4a", 0.0788, 0.1184, 0], ["B", "4a", 0.0525, 0.6249, 0.006], ["Se", "4a", 0.0318, 0.5908, 0.6674], ["Se", "4a", 0.1209, 0.1633, 0.5877]], "relaxed_in": "r²SCAN", "starting_structure": "a calculated one from the Alexandria database"}, "values": {"r²SCAN_gap_without_the_coupling_eV": 2.14, "r²SCAN_gap_with_the_coupling_eV": 2.1, "valence_top_at": "near k = (0, 0.04, 0)", "conduction_bottom_at": "Γ", "valence_spin_splitting_meV": 10, "valence_spin_splitting_coefficient_α_eV_Å": 0.21, "conduction_spin_splitting_meV": 0, "conduction_spin_splitting_coefficient_α_eV_Å": "under 0.05"}, "ground_state": {"method": "r²SCAN", "program": "dft", "energy_above_hull_meV_per_atom": 71, "magnetic_order": "none"}, "notes_on_the_results": {"notes": ["Without the coupling, neither edge is a threefold level that lies clear of the other bands, so no split-off energy is given.", "Spins at the valence edge: the band's two branches lie 10 meV apart. The edge lies 0.033 Å⁻¹ from Γ, where time reversal makes them meet, and 1.7 meV higher than the band there. Near Γ they part by 2αk, with a linear coefficient α of 0.21 eV Å along [1 0 0], 0.16 along [0 1 0], and next to nothing at right angles to both. The spins turn the opposite way to k as k goes round the point, in Dresselhaus's pattern. Their component along any one axis makes up at most 73% of their squared length, with each direction of k weighted by its splitting squared. But the spin–orbit field that splits the branches keeps less to one axis than the spins do, since they follow it more fully along some axes than along others. The field's share, which is the largest α² over the sum of α² along α's three principal axes, is 64%, and counts as the overall share. Rashba's pattern makes up 6% of the spins' squared length, with the same weights.", "Spins at the conduction edge: the band's two branches lie within 1 meV of each other. Near Γ they have no splitting that is linear in k, or one with a coefficient under 0.05 eV Å. The fit gives about 0.006, which is too small to be resolved here.", "The remaining notes are on the crystal's structure and ground state.", "Another structure of this formula, one built by analogy with a form of CuBSe₂, in space group I-42d, lies 17 meV per atom below the crystal."]}, "run_times": {"this_property": ["r²SCAN+SOC single point with band energies (16 atoms, 36 k-points, with a search for the band edges over many further k-points): 2.5 min on 16 vCPUs (Intel Xeon)."]}}